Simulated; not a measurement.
{"formula": "C13H14O3", "space_group": "P-1", "property": "effective masses", "method": {"name": "r²SCAN+rVV10 without spin–orbit coupling or phonons, as the bare bands' conductivity masses, averaged over each edge's carriers at 300 K", "program": "The DFT code and BoltzTraP2 26.3.1"}, "notes": ["A carrier's mass is the harmonic mean over directions.", "The distance to the next band is the least at one k-point, among the states within 0.1 eV of the edge.", "A density-of-states mass gives the effective density of states at 300 K, and can lie under the conductivity mass where a band isn't parabolic.", "Values are capped at 50 mₑ. A heavier mass is only rough, and the interpolation's noise can make it far too light.", "Coordinates of k are in the reciprocal axes of the conventional cell.", "The remaining notes are on the crystal's structure and ground state.", "In a crystal of molecules, the gap in r²SCAN+rVV10 was typically 35 to 45% narrower than by G₀W₀ in our tests."], "caution": "Some of these results are doubtful; see the notes after them.", "structure": {"cell": {"a": 7.985, "b": 8.261, "c": 8.146, "alpha": 90.83, "beta": 85.33, "gamma": 78.9}, "sites": [["C", "2i", -0.0243, 0.2588, 0.3839], ["C", "2i", 0.0423, 0.6623, 0.1535], ["C", "2i", 0.1569, 0.1758, 0.3999], ["C", "2i", 0.178, 0.7091, 0.0362], ["C", "2i", 0.1999, 0.8724, 0.0256], ["C", "2i", 0.2085, 0.0796, 0.5237], ["C", "2i", 0.2867, 0.5904, 0.9343], ["C", "2i", 0.2794, 0.2042, 0.2622], ["C", "2i", 0.3268, 0.9146, 0.9171], ["C", "2i", 0.416, 0.6281, 0.8231], ["C", "2i", 0.4338, 0.7936, 0.8178], ["C", "2i", 0.4743, 0.3284, 0.7125], ["C", "2i", 0.4753, 0.5051, 0.2857], ["H", "2i", 0.0358, 0.6071, 0.615], ["H", "2i", 0.0304, 0.535, 0.1309], ["H", "2i", 0.0669, 0.7753, 0.7335], ["H", "2i", 0.0815, 0.2572, 0.858], ["H", "2i", 0.1104, 0.772, 0.5161], ["H", "2i", 0.0747, 0.6719, 0.2805], ["H", "2i", 0.117, 0.056, 0.6216], ["H", "2i", 0.1173, 0.9685, 0.103], ["H", "2i", 0.2705, 0.4638, 0.9437], ["H", "2i", 0.3415, 0.0224, 0.5307], ["H", "2i", 0.3461, 0.3386, 0.6709], ["H", "2i", 0.3448, 0.0411, 0.9101], ["H", "2i", 0.473, 0.2776, 0.8357], ["H", "2i", 0.4344, 0.7543, 0.3719], ["O", "2i", 0.2373, 0.2586, 0.1316], ["O", "2i", 0.3505, 0.4815, 0.3723], ["O", "2i", 0.4468, 0.1555, 0.2928]], "relaxed_in": "r²SCAN+rVV10", "starting_structure": "a measured one from the Crystallography Open Database"}, "values": {"electron_mass_mₑ": 3.9, "electron_masses_by_direction_mₑ": {"at 8° from [1−10]": 2.0, "at 12° from the normal to the ab plane": 5.3, "at 12° from [110]": 13}, "electron_density_of_states_mass_mₑ": 4.2, "effective_density_of_conduction_states_at_300_K_per_cm3": 2.2e+20, "conduction_bottom_at": "zone-boundary point k = (0, 0.5, 0)", "distance_to_the_next_conduction_band_eV": 0.35, "hole_mass_mₑ": 32, "hole_masses_by_direction_mₑ": {"at 2° from b": 14, "normal to the ab plane": "over 50", "at 4° from the normal to the bc plane": "over 50"}, "hole_density_of_states_mass_mₑ": 17, "effective_density_of_valence_states_at_300_K_per_cm3": 1.7e+21, "valence_top_at": "zone-boundary point k = (0, 0, 0.5)", "distance_to_the_next_valence_band_eV": 0.0}, "ground_state": {"method": "r²SCAN+rVV10", "program": "dft", "energy_above_hull_meV_per_atom": 187, "magnetic_order": "none"}, "notes_on_the_results": {"notes": ["Holes, whose edge lies at the zone-boundary point k = (0, 0, 0.5): 14.3 mₑ at 2° from b, 57 normal to the ab plane and 150 at 4° from the normal to the bc plane, with a harmonic mean of 32.0. Their density-of-states mass, with all bands and valleys, is 16.6 mₑ. At the edge's own wavevector, the next band lies 0.05 eV lower. Among the states within 0.1 eV of the edge, that vertical distance falls to zero.", "HSE06 puts the valence top at zone-boundary point k = (0, 0.5, −0.5), so the holes' masses may differ from these.", "The remaining notes are on the crystal's structure and ground state.", "Its volume ends 11% smaller than in the measured structure from which it began. The calculation leaves out thermal and zero-point expansion."], "on_the_method": {"known_error": "We have no test on crystals of molecules or on bands as narrow as its electrons' and holes', whose masses depend strongly on the functional, and whose real carriers often hop as small polarons."}}, "run_times": {"this_property": ["r²SCAN+rVV10 single point with band energies, 5 runs (60 atoms, 3×3×3 k-mesh): from 12 s (bands at 61 k-points) to 73 s (bands at 320 k-points) on 16 vCPUs, summing to 2.9 min.", "BoltzTraP2, band interpolation and Boltzmann transport (60 atoms, 6 bands, 332 irreducible k-points): 3 s on 4 vCPUs (AMD EPYC).", "Together these used 46 vCPU-minutes."]}}